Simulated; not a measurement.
{"material": "amorphous Nb₅₈Si₄₂ oxide", "family": "optical oxide films and glasses", "design": {"base": "Nb", "second": "Si", "second_percent": 42, "third": null, "third_percent": 0, "fourth": null, "fourth_percent": 0}, "nominal_atomic_percent": {"Nb": 17.63, "O": 69.6, "Si": 12.77}, "method": "One cell of this glass, which learned potentials quenched from the melt and DFT then relaxed. One cell's values scatter about the glass's. Springs kept the hot anions from pairing. So fast a quench leaves more disorder than a real glass has, and the composition may really crystallise or unmix. VASP then calculated the cells in r²SCAN+rVV10 at one k-point, without spin. A cell counts as relaxed if no force is over 0.15 eV/Å. A learned potential proposes how the ions follow a strain or a field, and directions in which it slides are pinned. That can leave one cell's modulus a fifth too high. The moduli are Voigt's averages, an upper bound. Neighbours are counted within 1.32 times the cation's usual distance to its three nearest anions, and their means are over the cations. The mean bond length averages each kind of bond's median. The formation energy is from the elements' crystals and molecules, whose runs had their own cutoff and k-meshes, with no correction. The electrons' responses are plain r²SCAN's. The spectrum is of independent electrons on a finer mesh, with the empty bands raised by HSE06's shift. Tauc's line is fitted where α is 30,000 to 200,000 per cm, and no gap is given where it ends well below the cells' lowest transitions. The index is at 633 nm, from ε∞ in a finite field, with that spectrum's dispersion.", "check_against_measurements": {"summary": "Against measurements on dense films and bulk glasses of oxides and oxynitrides, this method's mean error, and its root-mean-square error in a change, were: density 1% low and 5% (45 cases); Young's modulus 18% low and 21% (29 cases); index 1% high and 3% (34 cases); dielectric constant κ 3% low and 37% (76 cases); Tauc gap 13% low and 23% (31 cases, and 1 with no value). Over amorphous materials of all sorts, they were 1% high and 2% for 50 bond lengths, and 1% high and 13% for 53 coordination numbers. No formation energy or thermal conductivity was compared.", "properties": {"density": {"bar": "met", "least_change_taken_as_resolved": "12%"}, "Young's modulus": {"bar": "missed, with an error in a change of 21% (23% among films), against a bar of 11% and 64% for predicting no change", "least_change_taken_as_resolved": "26%"}, "refractive index": {"bar": "missed, with an error in a change of 4.1% among films, against a bar of 3.5% and 19% for predicting no change", "least_change_taken_as_resolved": "7%"}, "dielectric constant κ": {"bar": "missed, with an error in a change of 37% (45% among films), against a bar of 15% and 90% for predicting no change", "least_change_taken_as_resolved": "57%"}, "Tauc gap": {"bar": "missed, with an error in a change of 23%, against a bar of 9% and 39% for predicting no change", "least_change_taken_as_resolved": "26%"}, "mean bond length": {"bar": "missed, with an error in a change of 2.7% among films, against a bar of 2% and 22% for predicting no change", "least_change_taken_as_resolved": "4%"}, "mean coordination number": {"bar": "missed, with an error in a change of 13% (15% among films), against a bar of 10% and 69% for predicting no change", "least_change_taken_as_resolved": "17%"}}}, "atoms_in_the_cell": {"Nb": 18, "O": 71, "Si": 13}, "density_g_per_cm3": 3.241, "youngs_modulus_gpa": 53.308, "mean_coordination": 4.871, "mean_bond_length_angstrom": 1.835, "formation_energy_ev_per_atom": -2.849, "static_dielectric_constant": 8.992, "refractive_index": 1.804, "tauc_gap_ev": 4.488, "bulk_modulus_gpa": 31.774, "shear_modulus_gpa": 21.841, "electronic_dielectric_constant": 3.129, "hse06_gap_between_levels_at_gamma_ev": 4.585, "failures": [], "structure_from_the_learned_potential": {"cubic_cell_side_angstrom": 11.768, "positions_angstrom": {"Nb": [[0.732, 5.267, 10.931], [10.23, 6.487, 8.922], [9.788, 10.193, 4.097], [9.602, 4.706, 0.525], [7.154, 11.613, 8.632], [5.328, 6.327, 0.176], [4.014, 10.59, 2.961], [4.766, 6.751, 3.349], [0.305, 5.106, 6.114], [5.764, 7.511, 6.581], [8.031, 2.009, 1.94], [3.362, 3.137, 0.009], [0.764, 9.779, 1.467], [2.6, 6.082, 8.443], [5.892, 0.142, 0.29], [4.027, 10.904, 8.864], [2.689, 0.182, 11.387], [2.838, 8.813, 6.862]], "O": [[2.476, 3.205, 4.231], [8.558, 3.738, 10.93], [6.105, 5.766, 7.277], [3.585, 6.572, 1.606], [7.947, 0.012, 1.131], [4.919, 2.281, 3.79], [2.587, 0.37, 9.537], [3.021, 9.351, 8.746], [5.696, 10.237, 8.27], [10.62, 5.422, 7.128], [9.467, 6.58, 0.886], [8.511, 10.245, 8.331], [1.333, 1.039, 5.409], [1.749, 8.922, 5.226], [4.054, 11.605, 1.247], [6.473, 3.989, 9.216], [8.587, 9.114, 0.425], [11.181, 9.339, 3.48], [0.517, 6.511, 4.864], [4.917, 7.675, 10.985], [1.118, 6.159, 0.757], [1.629, 7.43, 7.355], [8.333, 9.871, 2.914], [1.782, 3.777, 10.718], [11.27, 4.149, 0.791], [4.017, 4.763, 8.515], [1.958, 1.692, 0.336], [4.392, 4.683, 11.451], [2.425, 6.276, 10.249], [4.593, 4.851, 3.617], [0.426, 1.878, 3.124], [9.906, 1.704, 1.829], [9.865, 7.967, 7.76], [6.985, 5.767, 11.118], [4.457, 8.824, 3.111], [6.041, 6.753, 1.965], [3.459, 3.318, 1.856], [11.453, 11.383, 1.762], [1.281, 10.774, 11.675], [2.134, 10.422, 2.633], [10.264, 0.237, 3.965], [7.383, 8.321, 6.967], [11.118, 8.665, 0.81], [6.004, 0.913, 5.736], [7.479, 1.688, 3.682], [3.569, 1.601, 6.444], [2.125, 8.619, 0.551], [4.552, 8.927, 6.039], [8.563, 5.598, 8.996], [3.099, 6.848, 4.427], [7.859, 1.176, 7.806], [1.391, 7.79, 2.737], [9.334, 9.683, 5.85], [4.027, 7.241, 7.656], [0.105, 3.436, 5.232], [8.374, 3.844, 1.823], [4.505, 10.97, 10.698], [6.236, 10.112, 0.994], [2.769, 10.933, 6.948], [5.525, 3.229, 6.924], [0.386, 6.077, 9.12], [5.986, 7.01, 4.809], [4.378, 1.713, 11.223], [6.367, 1.871, 1.042], [9.977, 7.773, 10.359], [5.224, 0.853, 8.266], [6.921, 0.251, 10.481], [10.559, 5.251, 10.554], [1.729, 4.771, 7.214], [5.741, 11.561, 3.294], [3.49, 11.512, 4.543]], "Si": [[2.744, 0.353, 5.838], [11.03, 0.882, 2.629], [9.779, 8.035, 0.177], [7.631, 4.733, 10.041], [2.146, 7.252, 1.357], [5.123, 1.679, 6.876], [7.821, 10.154, 1.386], [3.866, 3.427, 3.417], [5.511, 4.433, 7.992], [8.807, 9.075, 7.277], [1.105, 2.37, 4.5], [5.989, 1.132, 4.145], [1.654, 7.568, 4.336]]}}, "structure_relaxed_by_dft": {"cubic_cell_side_angstrom": 11.759, "positions_angstrom": {"Nb": [[0.744, 5.242, 10.931], [10.228, 6.467, 8.906], [9.795, 10.188, 4.087], [9.611, 4.712, 0.533], [7.134, 11.574, 8.634], [5.307, 6.345, 0.183], [4.021, 10.58, 2.971], [4.776, 6.759, 3.361], [0.281, 5.078, 6.083], [5.752, 7.533, 6.616], [8.035, 2.039, 1.949], [3.391, 3.124, 11.75], [0.753, 9.744, 1.503], [2.563, 6.085, 8.439], [5.889, 0.152, 0.307], [4.017, 10.885, 8.885], [2.688, 0.158, 11.409], [2.812, 8.822, 6.854]], "O": [[2.472, 3.208, 4.207], [8.542, 3.754, 10.937], [6.078, 5.784, 7.298], [3.58, 6.564, 1.611], [7.932, 0.016, 1.159], [4.915, 2.277, 3.805], [2.614, 0.381, 9.55], [3.003, 9.343, 8.747], [5.68, 10.206, 8.232], [10.607, 5.404, 7.13], [9.465, 6.584, 0.885], [8.498, 10.223, 8.331], [1.335, 1.038, 5.383], [1.736, 8.919, 5.207], [4.051, 11.607, 1.254], [6.453, 4.003, 9.225], [8.574, 9.116, 0.416], [11.208, 9.361, 3.443], [0.504, 6.5, 4.849], [4.893, 7.704, 10.994], [1.124, 6.129, 0.769], [1.6, 7.437, 7.346], [8.334, 9.846, 2.922], [1.79, 3.758, 10.68], [11.268, 4.123, 0.808], [3.985, 4.766, 8.52], [1.981, 1.696, 0.342], [4.389, 4.686, 11.433], [2.416, 6.293, 10.259], [4.595, 4.854, 3.613], [0.446, 1.858, 3.08], [9.904, 1.711, 1.773], [9.9, 7.961, 7.746], [6.964, 5.795, 11.11], [4.453, 8.804, 3.122], [6.043, 6.759, 1.966], [3.505, 3.293, 1.838], [11.463, 11.373, 1.725], [1.291, 10.758, 11.682], [2.155, 10.414, 2.631], [10.24, 0.242, 3.916], [7.414, 8.303, 6.939], [11.111, 8.66, 0.785], [5.997, 0.902, 5.74], [7.489, 1.707, 3.691], [3.567, 1.59, 6.45], [2.12, 8.612, 0.539], [4.53, 8.932, 6.028], [8.548, 5.615, 9.002], [3.087, 6.837, 4.413], [7.831, 1.136, 7.784], [1.386, 7.796, 2.721], [9.365, 9.697, 5.852], [3.985, 7.24, 7.638], [0.082, 3.421, 5.189], [8.387, 3.869, 1.85], [4.5, 10.924, 10.713], [6.218, 10.098, 1.015], [2.726, 10.92, 6.945], [5.511, 3.222, 6.95], [0.405, 6.047, 9.109], [5.959, 7.014, 4.848], [4.428, 1.706, 11.215], [6.373, 1.895, 1.06], [9.963, 7.761, 10.336], [5.216, 0.831, 8.278], [6.908, 0.226, 10.496], [10.557, 5.258, 10.553], [1.717, 4.779, 7.166], [5.751, 11.559, 3.286], [3.503, 11.49, 4.552]], "Si": [[2.738, 0.35, 5.832], [11.024, 0.882, 2.579], [9.763, 8.033, 0.161], [7.613, 4.75, 10.047], [2.147, 7.242, 1.342], [5.122, 1.667, 6.889], [7.811, 10.146, 1.398], [3.873, 3.427, 3.406], [5.484, 4.442, 8.002], [8.827, 9.063, 7.267], [1.104, 2.366, 4.463], [5.998, 1.139, 4.147], [1.643, 7.558, 4.325]]}}, "run_times": ["melt and quench on the learned potential PET-MAD-S 1.6 (with VASP's single points, to correct its pressure), 6 runs (102 atoms): 7,527 to 8,203 s each on 4 vCPUs (AMD EPYC).", "r²SCAN+rVV10 relaxation in VASP, 6 runs (102 atoms): 371 to 1,900 s each on 16 vCPUs (AMD EPYC, Intel Xeon).", "r²SCAN response to a field in VASP, 4 runs (102 atoms): 1,791 to 3,682 s each on 16 vCPUs (AMD EPYC, Intel Xeon).", "r²SCAN response to a field in VASP (again, by damped steps, as the Born charges had missed their sum rule), 3 runs (102 atoms): 2,573 to 12,177 s each on 16 vCPUs (AMD EPYC, Intel Xeon).", "r²SCAN+rVV10 force constants in VASP, 4 runs (102 atoms): 518 to 797 s each on 16 vCPUs (AMD EPYC, Intel Xeon).", "r²SCAN+rVV10 elastic constants in VASP, 6 runs (102 atoms): 782 to 1,395 s each on 16 vCPUs (AMD EPYC, Intel Xeon).", "HSE06 levels in VASP, 4 runs (102 atoms): 200 to 416 s each on 16 vCPUs (AMD EPYC).", "r²SCAN optical spectrum in VASP, 4 runs (102 atoms): 744 to 1,481 s each on 16 vCPUs (AMD EPYC)."]}